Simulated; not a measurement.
{"formula": "YMgGa", "space_group": "P-62m", "property": "surface energy and work function", "of": {"face": "(1 1 -2 1)", "terminations": ["MgGa, with Y at 0.44 Å beneath it as cut", "2 Ga, with 2 Y at 0.21 Å beneath it as cut"]}, "method": {"name": "r²SCAN on a slab", "program": "dft", "known_error": "In our r²SCAN tests, work functions were 0.2 eV too low on average and up to 0.7 (37 faces of 16 crystals), and five elements' mean surface energies within 21% of measurement; compounds' are untested."}, "notes": ["The surface stress is rough: in our test on one face of a metal, it went from 0.8 to 1.9 N/m with the mesh and the thickness.", "The cut breaks 12.5 Y–Mg (3.27 to 3.48 Å), 9.7 Y–Ga (3.10 Å), 6.9 Mg–Ga (2.81 to 2.83 Å), 5.5 Y–Y (3.75 Å) and 2.8 Mg–Mg (3.06 Å) bonds per nm², for the two new faces together.", "The slab's two sides differ, so its energy and stress are their means, and any pair of numbers is in the order of the terminations.", "The slab is bare and stoichiometric. A learned potential (PET-OMat) chose its cut and starting positions, from which r²SCAN relaxed it, with its middle held. A reconstruction may have been missed, and no other thickness was tried."], "structure": {"cell": {"a": 7.269, "c": 4.425}, "sites": [["Y", "3f", 0.426, 0, 0], ["Mg", "3g", 0.757, 0, 0.5], ["Ga", "1a", 0, 0, 0], ["Ga", "2d", "1/3", "2/3", 0.5]], "relaxed_in": "r²SCAN", "starting_structure": "a measured one from the Crystallography Open Database", "slab": {"atoms": 36, "thickness_A": 11.2, "surface_cell": {"a": 8.51, "b": 8.51, "gamma": 95.4}}}, "values": {"mean_surface_energy_J_per_m2": 1.2, "work_function_eV": [3.74, 3.94], "mean_tensile_surface_stress_averaged_over_directions_N_per_m": 0.6, "outer_atoms_move_out_from_slab_middle_A": [{"Mg": -0.01, "Ga": -0.15}, {"Ga": -0.12}]}, "ground_state": {"method": "r²SCAN", "program": "dft", "energy_above_hull_meV_per_atom": 0, "magnetic_order": "none"}, "run_times": {"this_property": ["The learned potential PET-OMat, first guess at the structure, which DFT may not use (9 atoms): 8 s on 4 vCPUs (AMD EPYC).", "The learned potential PET-OMat, screening and relaxations of candidate slabs, 3 runs (at most 112 atoms): from 25 s (1 face) to 3.6 min (11 faces) on 16 vCPUs (AMD EPYC), summing to 4.9 min.", "r²SCAN relaxation in a fixed cell, 5 runs (cell with vacuum): from 27 s (18 atoms, 45 k-points, 5 steps) to 45 s (36 atoms, 25 k-points, 4 steps) on 16 vCPUs (AMD EPYC), summing to 2.6 min.", "r²SCAN single point, 5 runs (cell with vacuum): from 26 s (27 atoms, 64 k-points) to 55 s (36 atoms, 49 k-points) on 16 vCPUs, summing to 3.1 min.", "r²SCAN single point, 3 runs (9 atoms): from 17 s (960 k-points) to 56 s (1,176 k-points) on 4 vCPUs (AMD EPYC), summing to 2.1 min.", "Together these used 3.0 vCPU-hours.", "These runs were for 5 cuts of its faces together."]}}